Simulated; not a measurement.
{"formula": "MgBeSn2As4", "space_group": "I-4", "property": "point defect", "of": {"defect": "Al on Be's site"}, "method": {"name": "DD-RSH-CAM supercell at one k-point, with the atoms held where r²SCAN+rVV10 left them after a search in PBEsol, and corrected for its size", "program": "VASP 6.6.1, with our DFT code for the band gap and the permittivities, and pydefect 0.10.1 for the correction", "known_error": "Seventeen donors' levels were 0.19 eV from measured ones on average, but the six deeper than 0.1 eV were 0.4 off and the worst 1.7."}, "notes": ["Charges from +1 to −1 were calculated, in a supercell of 48 atoms whose images lie 10.9 Å apart. There, at one mean-value k-point, away from Γ, VASP relaxed ten defect structures with PBEsol, and then, with r²SCAN+rVV10, the best at each charge that the defect held. A relaxation stops, often at its first step in the second functional, once it is predicted to gain under 4 meV more in the first or 8 meV in the second, and that gain is counted. One that runs out of steps may have up to 50 meV left. The size correction (after Kumagai and Oba) uses a static permittivity of 13.0 to 13.3 by axis.", "Only the nearest neighbours are listed, so longer bonds may be left out.", "A shallow level's depth isn't the hybrid's own, since the model takes its mass and permittivity from the study in r²SCAN.", "The remaining notes are on the crystal's structure and ground state.", "With spin–orbit coupling a gap in r²SCAN+rVV10 is usually too narrow, so it needn't be nearer the real one than the gap without."], "caution": "Some of these results are doubtful; see the notes after them.", "structure": {"cell": {"a": 5.787, "c": 11.729}, "sites": [["Mg", "2a", 0, 0, 0], ["Be", "2c", 0, 0.5, 0.25], ["Sn", "2b", 0, 0, 0.5], ["Sn", "2d", 0, 0.5, 0.75], ["As", "8g", 0.2217, 0.273, 0.1341]], "relaxed_in": "r²SCAN+rVV10", "starting_structure": "a calculated one from the Open Quantum Materials Database"}, "values": {"host_band_gap_eV": 1.34, "stable_charges": [1, 0], "transition_levels": [{"charges": "+1/0", "above_valence_band_eV": 1.33, "below_conduction_band_eV": 0.01, "kind": "shallow donor"}]}, "ground_state": {"method": "r²SCAN+rVV10", "program": "our DFT code", "energy_above_hull_meV_per_atom": 23, "magnetic_order": "none"}, "notes_on_the_results": {"notes": ["VASP then ran DD-RSH-CAM on two of the defect's structures and on the perfect cell, with the atoms held. Those are the states that were stable in r²SCAN or might become so, and the hybrid hasn't tested any other charge. The valence-band top is the perfect cell's highest level, moved by r²SCAN's step from its k-point to the true top, and the gap of 1.3 eV is DD-RSH-CAM's by our DFT code. These values leave out spin–orbit coupling, which narrows the ground state's gap by 0.10 eV. DD-RSH-CAM's share of exact exchange falls from 100% at short range to 9% at long range, which is the inverse of the crystal's electronic permittivity, and is half way between at 0.4 Å.", "As the Fermi level rises through the gap, the defect's charge goes from +1 to 0. (+1/0) is shallow: no deeper state of its electron was found, and a hydrogen-like model with a calculated band mass of 0.13 free-electron masses binds it by roughly 0.01 eV. No negative state was found to be stable in the gap.", "Counting from the valence-band top, the study from r²SCAN+rVV10's energies, in HSE06's gap of 1.3 eV, has (+1/0) shallow, about 0.01 eV from the conduction-band bottom by a hydrogen-like model.", "At a charge of +1, it has 4 As at 2.44 Å, where Be had 4 As at 2.28 Å.", "In DD-RSH-CAM some of the charge is in a band at a charge of 0, so that state is left out.", "At a charge of −1 the extra electrons spread widely from each of the search's usual starting structures that settled in PBEsol, whose conduction band lies too low. So four distorted starting structures were relaxed again at a k-point where that band lies 0.16 eV higher. The lowest structure that kept those electrons localised wasn't the best at that charge back at the usual k-point. A DX centre isn't ruled out.", "These further numbers aren't settled. A state at a charge of 0 isn't counted, since some of the charge is in a band. If it is counted, then by DD-RSH-CAM's own states, at +1 and 0, (+1/0) lies 0.16 eV inside the conduction band. The energy of so spread an electron depends on the cell. At its one k-point, the perfect crystal's lowest empty level lies 0.51 eV above the conduction-band bottom, and the electron gains up to 0.16 eV by exchange with itself.", "The remaining notes are on the crystal's structure and ground state.", "At its size, the gap in r²SCAN+rVV10 is typically 20 to 40% too narrow, by our tests, and can be under half the real one."]}, "run_times": {"this_property": ["Our DFT code, r²SCAN DFPT permittivity and Born charges with their ground state (8 atoms, 128 k-points, 9×9×9 k-mesh for the density and further k-points of its own for the field's response): 2.8 min on 4 vCPUs (AMD EPYC 9R45).", "Our DFT code, RPA@r²SCAN dielectric matrix at one q-point with its ground state (8 atoms, 4 k-points, 819 empty bands, 150 eV screening cutoff): 15 s on 16 vCPUs (AMD EPYC).", "Our DFT code, DD-RSH-CAM single point (8 atoms, 75 k-points): 56 s on 16 vCPUs (AMD EPYC).", "Our DFT code, DD-RSH-CAM's screened stand-in single point with band energies (8 atoms, 75 k-points, bands at 2 k-points): 69 s on 16 vCPUs (AMD EPYC).", "Our DFT code, r²SCAN single point, 2 runs (8 atoms): 7 s (200 k-points) and 8 s (4×4×4 k-mesh) on 4 vCPUs.", "Our DFT code, r²SCAN single point with band energies, 2 runs (8 atoms, 128 k-points): 10 s (bands at 8 k-points) and 16 s (bands at 97 k-points) on 4 vCPUs.", "Our DFT code, HSE06 single point with band energies (8 atoms, 75 k-points, bands at 2 k-points): 49 s on 16 vCPUs (AMD EPYC).", "Our DFT code, r²SCAN single point with band energies (8 atoms, 5×5×5 k-mesh, bands at 4 k-points): 8 s on 4 vCPUs (Intel Xeon 6975P-C).", "Our DFT code, r²SCAN DFPT Γ-point phonons, permittivity and Born charges with their ground state (8 atoms, 128 k-points, 9×9×9 k-mesh for the density and further k-points of its own for the field's response): 9.2 min on 4 vCPUs (Intel Xeon Platinum 8259CL).", "pydefect, finite-size charge corrections, 11 runs: 2 to 3 s each on 4 vCPUs (AMD EPYC), summing to 30 s.", "Its runs, timed or not, include those on the perfect crystal, and the semilocal search for the defect's structures."]}}